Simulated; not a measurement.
{"formula": "Ni2Rh4IrPt", "space_group": "P4/mmm", "property": "orbital make-up of the electronic states", "method": {"name": "r²SCAN, with Löwdin's projections of the states", "program": "our DFT code", "known_error": "In our tests on 61 crystals, our DFT code and VASP agreed within 0.05 eV on a centre and 1 point on a share nine times in ten, but another choice of orbitals often changes a share by 10 to 60% of itself, and typically moves a centre by 0.1 eV, or by 0.3 for an early metal's d and 0.7 for a metal's p."}, "notes": ["Our DFT code projects the states on free atoms' orbitals, made orthogonal by Löwdin's method, and our own script averages over energy, so counts and shares are approximate.", "A shell's centre is the mean energy of the middle 80% of its filled states, over all its element's atoms, and its marks are the means around their 10% and 90% points. Its count includes its share of the bonds, so a formally empty shell has one too.", "Energies are from the Fermi level, and states are counted down to −12 eV. A shell may have gaps between its marks, so its centre is a mean and needn't be a level. Weight in a distant band can pull a mark far out, and the centre too.", "Densities of states are of both spins, and are converged to about 5%, except beside narrow peaks and in dips. Those at the Fermi level are averaged over about 0.1 eV, so beside a steep edge they take in its tail.", "The rest of the states lies in shells that aren't named, such as most elements' outer s, or in no orbital, as between the atoms. Most metals' empty p shells aren't projected on, so their neighbours' counts and shares take in part of that weight.", "These states are calculated without spin–orbit coupling, which would split Ir 5d and Pt 5d.", "The remaining notes are on the crystal's structure and ground state.", "r²SCAN can give a metal moments that are too large, or that the real one lacks, and can choose the wrong order."], "values": {"filled_shells": {"Ni 3d": {"electrons_per_atom": 8.7, "centre_eV": -2.17, "lower_mark_eV": -4.4, "upper_mark_eV": -0.6}, "Rh 4d": {"electrons_per_atom": 8.2, "centre_eV": -3.06, "lower_mark_eV": -5.7, "upper_mark_eV": -0.6}, "Ir 5d": {"electrons_per_atom": 7.8, "centre_eV": -3.65, "lower_mark_eV": -5.8, "upper_mark_eV": -0.7}, "Pt 5d": {"electrons_per_atom": 8.9, "centre_eV": -3.95, "lower_mark_eV": -5.9, "upper_mark_eV": -1.1}}, "states_at_the_fermi_level_per_eV_per_atom": 1.21, "mean_states_per_eV_per_atom_in_ranges_from_the_fermi_level": {"−1.5 to 0 eV": 1.45, "−0.3 to 0 eV": 1.22, "0 to 0.3 eV": 1.01, "0 to 1.5 eV": 0.89}, "shares_at_the_fermi_level_percent": {"Rh 4d": 52, "Ni 3d": 25, "Pt 5d": 10, "Ir 5d": 9, "the rest": 4}, "states_at_the_fermi_level_per_eV_per_atom_of_its_element": {"Ni 3d": 1.21, "Rh 4d": 1.26, "Ir 5d": 0.84, "Pt 5d": 0.96}}, "structure": {"cell": {"a": 3.757, "c": 7.561}, "sites": [["Ni", "1a", 0, 0, 0], ["Ni", "1d", 0.5, 0.5, 0.5], ["Rh", "4i", 0, 0.5, 0.255], ["Ir", "1b", 0, 0, 0.5], ["Pt", "1c", 0.5, 0.5, 0]], "relaxed_in": "r²SCAN", "starting_structure": "a calculated one from the Alexandria database"}, "ground_state": {"method": "r²SCAN", "program": "our DFT code", "energy_above_hull_meV_per_atom": 35, "magnetic_order": "ferromagnetic"}, "notes_on_the_results": {"notes": ["Within 1.5 eV of the Fermi level the density of states, per eV and atom and averaged over about 0.1 eV, is highest (1.72) at −1.45 eV. Within 1.5 eV of the Fermi level it is lowest (0.33) at the upper end of that range."]}, "run_times": {"this_property": ["Our DFT code, r²SCAN single point with density of states (8 atoms, 500 k-points, 2,916-point k-mesh for the density of states, spin-polarised): 41 s on 16 vCPUs (AMD EPYC)."]}}